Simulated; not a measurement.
{"formula": "SrCo3O6", "space_group": "C2/m", "property": "magnetocrystalline anisotropy and orbital moments", "method": {"name": "r²SCAN with spin–orbit coupling, by second variation with a local stand-in for r²SCAN's exchange–correlation kernel in the spins' response", "program": "dft", "known_error": "Our tests hardly cover such a crystal, and so don't give its error."}, "notes": ["These values belong to the calculated collinear order, which may well not be the real one, and another order would have others.", "Orbital moments are means over a site's atoms, within atomic spheres, in second variation, and positive where parallel to the atom's spin.", "The finest k-mesh has 576 points, with 135 empty bands and a smearing of 0.05 eV.", "The anisotropy is for 0 K, and includes the dipolar energy. We haven't tested the orbital moments against measurements.", "The remaining notes are on the crystal's structure and ground state.", "In our tests on oxides, the gap in r²SCAN with a U missed measured ones by 0.5 eV on average, and was about as often too wide as too narrow.", "r²SCAN+U can choose the wrong magnetic order, or give one to a crystal that really has none."], "caution": "Some of these results are doubtful; see the notes after them.", "structure": {"cell": {"a": 4.88, "b": 8.425, "c": 5.983, "beta": 104.58}, "sites": [["Sr", "2a", 0, 0, 0], ["Co", "2d", 0, 0.5, 0.5], ["Co", "4h", 0, 0.1675, 0.5], ["O", "4i", 0.2223, 0, 0.6682], ["O", "8j", 0.2179, 0.3355, 0.6702]], "relaxed_in": "r²SCAN+U (U = 2.3 eV on Co)", "starting_structure": "a calculated one, made by putting other elements into a structure from the Materials Project or the Crystallography Open Database and relaxing it with the learned potential PET-OMat"}, "values": {"anisotropy_constant_MJ_per_m3": 0.34, "anisotropy_energy_meV_per_magnetic_atom": 0.26, "easy_axis": "[0.21 0.06 1]", "hard_axis": "[−0.66 1 −0.17]", "direction_is_clear_of_the_known_error": null, "orbital_moments_μB": {"spins along [0.21 0.06 1]": {"Co1": 0.01, "Co2": 0.001}, "spins along [1 0.20 0.05]": {"Co1": 0.05, "Co2": 0.004}}}, "ground_state": {"method": "r²SCAN+U", "program": "dft", "energy_above_hull_meV_per_atom": 0, "magnetic_order": "antiferromagnetic"}, "notes_on_the_results": {"notes": ["In the calculated order, spins are opposed in 2/3 of the Co1–Co1 pairs at 4.87 Å and in none at 5.98 Å. An element's sites are numbered as they come in the structure. The real crystal's pattern can be another.", "These values may be far off, even in sign, since it is an insulator whose Co has 3 of one spin's d orbitals, and 2 of the other's, over 80% full.", "Spin–orbit coupling is added to the collinear state by second variation. In r²SCAN the spin moments within atomic spheres are Co1 ±0.60 μB. This calculation leaves out the U, so its moments and gap differ from the ground state's. Without spin–orbit coupling, and on a rough k-mesh, the gap is about 0.2 eV.", "The easiest direction comes out as [0.21 0.06 1]. Spins along [1 0.20 0.05] cost 0.256 meV per magnetic atom more, and along [−0.66 1 −0.17], the hardest, 0.265. The barrier between the first two is K = 0.344 MJ/m³, to within about 0.002 from the k-points and their smearing. In our tests on insulators semilocal functionals have missed by as much as this K, so which direction is easiest is in some doubt. The order has less symmetry than the crystal, and this is for the domain whose spins are reversed by the shortest step along [1 −1 0] and kept by that along [110].", "In meV per magnetic atom, the energy along [1 0.20 0.05] less that along [0.21 0.06 1] is made of +0.256 from spin–orbit coupling in second variation and +0.000 from the dipolar fields of every atom's moment, an anion's too (without a sample's shape). Half the change in each element's spin–orbit energy is Sr −0.004, Co +0.233, O +0.016. That splits what two elements cause together equally between them, and would add up to the first part if second order were exact.", "The DFT code's own check of how the spins respond is poor here, so second variation may be far off a self-consistent result."]}, "run_times": {"this_property": ["r²SCAN single point with force-theorem magnetic anisotropy, 6 runs (20 atoms, spin-polarised): from 50 s (60 k-points) to 9.0 min (72 k-points, 576-point k-mesh for the non-self-consistent bands) on 16 vCPUs (AMD EPYC), summing to 20 min.", "pymatgen, Ewald sums of magnetic dipoles: 1 s on 4 vCPUs (Intel Xeon).", "Together these used 5.4 vCPU-hours."]}}